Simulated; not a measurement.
{"formula": "RbVO2(SeO4)·3H2O", "space_group": "P2_1", "property": "elastic stiffness", "method": {"name": "r²SCAN, from the stresses under strains of about 1% with the atoms relaxed, at 0 K", "program": "dft", "known_error": "In our tests of r²SCAN on semiconductors and insulators without moments, the bulk modulus was typically 6% from the measured one (167 crystals), and the shear modulus 4%, mostly too high (57)."}, "notes": ["The constants are the independent ones, in Voigt's notation, with x along a and y in the plane of a and b.", "The first three moduli are a polycrystal's, as Hill's means of Reuss's and Voigt's bounds, and they give the sound speeds and the Debye temperature. The hydrostatic bulk modulus is a single crystal's, in the limit of zero pressure. The minimum conductivity is Cahill's estimate of what vibrations alone would carry in the same solid fully disordered, at high temperature, and isn't the crystal's.", "An elastically stable crystal can still have unstable vibrations.", "The remaining notes are on the crystal's structure and ground state.", "In a chromate or an alkali metal's vanadate, the gap in r²SCAN can be too wide, as four were by 15 to 23% in our tests."], "structure": {"cell": {"a": 6.376, "b": 9.924, "c": 6.855, "beta": 108.15}, "sites": [["Rb", "2a", 0.1795, 0.0012, 0.1766], ["V", "2a", 0.1239, 0.3469, 0.3886], ["H", "2a", 0.0258, 0.114, 0.6453], ["H", "2a", 0.1872, 0.6162, 0.2774], ["H", "2a", 0.2771, 0.5522, 0.6913], ["H", "2a", 0.3201, 0.4205, 0.8134], ["H", "2a", 0.3925, 0.6782, 0.0878], ["H", "2a", 0.4739, 0.203, 0.6876], ["Se", "2a", 0.4188, 0.8511, 0.7336], ["O", "2a", 0.047, 0.297, 0.1531], ["O", "2a", 0.066, 0.5594, 0.294], ["O", "2a", 0.1655, 0.8778, 0.5705], ["O", "2a", 0.1863, 0.2073, 0.5236], ["O", "2a", 0.2191, 0.4607, 0.6898], ["O", "2a", 0.3773, 0.7112, 0.2157], ["O", "2a", 0.4313, 0.401, 0.415], ["O", "2a", 0.4525, 0.6916, 0.7909], ["O", "2a", 0.4686, 0.9469, 0.9338]], "relaxed_in": "r²SCAN", "starting_structure": "a calculated one from the Materials Project"}, "values": {"bulk_modulus_GPa": 31.3, "shear_modulus_GPa": 17.0, "young_modulus_GPa": 43.1, "poisson_ratio": 0.27, "elastically_stable": true, "elastic_constants_GPa": {"C11": 120, "C12": 12.6, "C13": 22.5, "C22": 39.7, "C23": 17.8, "C33": 43.6, "C44": 12.8, "C55": 16.1, "C66": 15.7, "C15": -5.7, "C25": -2.1, "C35": 3.6, "C46": -0.8}, "density_g_per_cm3": 2.94, "hydrostatic_bulk_modulus_GPa": 28.2, "bulk_modulus_bounds_GPa": [28.2, 34.3], "shear_modulus_bounds_GPa": [15.0, 18.9], "universal_anisotropy_index": 1.5, "bulk_over_shear_modulus": 1.84, "young_moduli_along_x_y_z_GPa": [104, 31.6, 31.4], "linear_compressibilities_along_x_y_z_per_TPa": [3.96, 17.9, 13.5], "longitudinal_sound_speed_km_per_s": 4.28, "transverse_sound_speed_km_per_s": 2.4, "mean_sound_speed_km_per_s": 2.67, "debye_temperature_K": 353, "minimum_lattice_thermal_conductivity_W_per_m_K": 0.99}, "ground_state": {"method": "r²SCAN", "program": "dft", "energy_above_hull_meV_per_atom": 1, "magnetic_order": "none"}, "run_times": {"this_property": ["r²SCAN relaxation in a fixed cell for the elastic constants, 9 runs (36 atoms, 48 k-points): from 26 s (4 steps) to 59 s (7 steps) on 16 vCPUs (AMD EPYC), summing to 7.0 min."]}}